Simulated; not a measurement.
{"formula": "InAl3As4", "space_group": "P-43m", "property": "a dopant's or impurity's charge states, levels and formation energy", "of": {"defect": "Cd on Al's site"}, "series": ["Guests on Al's site in InAl3As4 (P-43m)", "Cd on Al's site in different crystals"], "results": {"r²SCAN": {"method": {"name": "r²SCAN supercell at one k-point, searched from several starting structures in PBEsol, corrected for its size, and set against HSE06's band edges, with the energies of the states that are stable or nearly so from a larger supercell of 96 atoms", "program": "VASP 6.6.1 for the supercells and the alignment of the band edges, and our DFT code for the host's permittivities, gap in HSE06 and competing phases, with our own scripts for the search, the relaxations and the size correction", "known_error": "As it's run here, 23 levels of single acceptors were 0.20 eV from measured ones on average, or 48% of their mean depth, and mostly too deep. It gave no value for 1 more, which may be the harder ones. The tests of the method as it's run here weren't blind: the calculation, and our rules for which values count, were refined after results on those cases had been seen, though nothing was fitted to them. With earlier builds and no larger supercell, a blind test missed our pass mark on 15 acceptors, whose depths were 0.20 eV from measured ones on average (75% of the mean depth), and mostly too large. Formation energies were checked only for 8 interstitial 3d metals in Si, and were 0.43 eV (16%) from measured ones on average, and mostly too low.", "formation_energies": "They are VASP's, all shifted by under 0.01 eV, which is our DFT code's difference from it on single points at a charge of −1, each with its own elements. That is because VASP's PAW files here are lighter."}, "values": {"host_band_gap_in_HSE06_eV": 2.15, "stable_charges": [0, -1], "transition_levels": [{"charges": "0/-1", "above_valence_band_eV": 0.19, "below_conduction_band_eV": 1.96, "kind": "probably a shallow acceptor"}], "formation_energy_with_fermi_level_at_valence_band_top_eV": {"0": 1.01, "-1": 1.2}, "formation_energy_with_fermi_level_in_mid_gap_eV": 0.12, "growth_for_these_energies": {"favours_the_defect": "most", "chemical_potentials_from_elements_at_0_K_eV": {"Al": -1.15}, "in_equilibrium_with": ["the phases into which the crystal would decompose, in its place", "solid CdAs₂ from the Materials Project", "solid Cd₃As₂ from the Materials Project", "solid AlAs from the Materials Project"]}, "unpaired_electrons": {"0": 1, "-1": 0}}, "bader_charges": {"method": "Bader's partition of r²SCAN's density in our DFT code, on VASP's structures and spins, in units of e. They are usually much smaller than formal charges.", "by_the_cell's_charge": {"0": {"guest": 0.54, "atom_that_it_replaces": 2.09, "nearest_neighbours": [{"element": "As", "count": 4, "mean_charge": -1.44, "in_the_perfect_crystal": -1.78}]}, "−1": {"guest": 0.55, "atom_that_it_replaces": 2.09, "nearest_neighbours": [{"element": "As", "count": 4, "mean_charge": -1.53, "in_the_perfect_crystal": -1.78}]}}}, "second_code": {"method": "Our DFT code repeated the stable states in r²SCAN as single points on VASP's structures and spins, with its own PAW files and its own energies of the elements. It then searched each for a lower electronic state, with the spin free and the atoms held. The structures, the band edges, any change in a larger supercell and any hydrogen-like estimate are taken from the first calculation, so those aren't checked.", "levels_above_valence_band": {"(0/−1)": {"VASP_eV": 0.19, "dft_eV": 0.19, "difference_as_percent_of_the_gap": -0.2}}, "formation_energy_from_the_elements_in_mid_gap": {"VASP_eV": 1.04, "dft_eV": 1.04, "difference_as_percent": -0.2}, "search_by_charge": {"0": "It found no state more than 0.05 eV lower.", "−1": "It found no state more than 0.05 eV lower."}}}, "HSE06": {"method": {"name": "HSE06 supercell at one k-point, with the atoms relaxed from where r²SCAN left them after a search in PBEsol, and corrected for its size, with r²SCAN's changes of energy in a larger supercell of 96 atoms", "program": "Our DFT code, after the semilocal runs in VASP 6.6.1, with our own scripts for the search, the relaxations and the size correction", "known_error": "As it's run here, 22 levels of single acceptors were 0.12 eV from measured ones on average, or 29% of their mean depth. It gave no value for 2 more, which may be the harder ones. The tests of the method as it's run here weren't blind: the calculation, and our rules for which values count, were refined after results on those cases had been seen, though nothing was fitted to them."}, "values": {"host_band_gap_eV": 2.15, "stable_charges": [0, -1], "transition_levels": [{"charges": "0/-1", "above_valence_band_eV": 0.31, "below_conduction_band_eV": 1.84, "doubt": "One of its states may have a widely spread carrier, so it is less sure"}]}}, "DD-RSH-CAM": {"method": {"name": "DD-RSH-CAM supercell at one k-point, with the atoms relaxed from where r²SCAN left them after a search in PBEsol, and corrected for its size, with r²SCAN's changes of energy in a larger supercell of 96 atoms", "program": "Our DFT code, after the semilocal runs in VASP 6.6.1, with our own scripts for the search, the relaxations and the size correction", "known_error": "As it's run here, 20 levels of single acceptors were 0.53 eV from measured ones on average, or 122% of their mean depth, and mostly too deep. We count that as a miss. It gave no value for 4 more, which may be the harder ones. The tests of the method as it's run here weren't blind: the calculation, and our rules for which values count, were refined after results on those cases had been seen, though nothing was fitted to them."}, "values": {"host_band_gap_eV": 2.26, "stable_charges": [0, -1], "further_charges_may_be_stable": true, "transition_levels": [{"charges": "0/-1", "above_valence_band_eV": 0.39, "below_conduction_band_eV": 1.86, "doubt": "Its hole may be widely spread, which in so small a cell makes it too deep"}]}}}, "formation_energy_from_the_elements_in_mid_gap": {"about": "The guest comes from its element at 0 K, and any atom that it replaces returns to its own, so no compound limits their chemical potentials. The Fermi level is in the middle of HSE06's gap, and each method has its own lowest charge there. The elements have r²SCAN's structures and magnetic orders in each method, but for weak moments and moves worth under 0.05 eV, and any change that r²SCAN found in a larger supercell is added in each. Unless it's noted otherwise, the r²SCAN and rev-vdW-DF2 values are VASP's, shifted by our DFT code's difference from it on single points in r²SCAN. The HSE06 value comes from the same code and supercells as its levels, with no dispersion forces. The rev-vdW-DF2 value comes from single points in VASP on r²SCAN's structures and spins, at each charge within 0.5 eV of the lowest in r²SCAN. HSE06's and rev-vdW-DF2's formation energies haven't been checked against measurements.", "r²SCAN": {"program": "VASP, shifted towards our DFT code", "charge": -1, "energy_eV": 1.04}, "HSE06": {"program": "our DFT code", "charge": -1, "energy_eV": 1.07, "by_charge_with_fermi_level_at_valence_band_top_eV": {"0": 1.84, "−1": 2.15}}, "rev-vdW-DF2": {"program": "VASP, shifted towards our DFT code", "charge": -1, "energy_eV": 1.12}, "agreement": {"on_the_sign": "they agree", "spread_eV": 0.08, "spread_as_percent_of_the_mean_size": 7}}, "explaining_quantities": {"about": "These are for the first supercell, and the charges that came out stable, except those whose energy is only an estimate. Each functional relaxes from the last one's structure, and stops once it's predicted to gain under 8 meV more (16 in r²SCAN, after its first step), so distances may be a few hundredths of an Å off its own minimum, or still the last one's. One k-point can split bonds that should be equal, by as much as 6% for a soft centre in a narrow gap, and so a splitting of that size doesn't show a real distortion. A guest's move off its site may be false too. Orbitals are Kohn–Sham ones at the supercell's one k-point, which misses the band edges, and count from that functional's own valence-band top with no correction for the cell's charge, so they aren't transition levels. The nearest atoms needn't all be bonded.", "host_band_edges_on_r²SCAN's_structure_with_the_mean_potentials_aligned": {"r²SCAN": {"valence_band_top_eV": 0.0, "conduction_band_bottom_eV": 1.87}, "HSE06": {"valence_band_top_eV": -0.21, "conduction_band_bottom_eV": 1.94}}, "host_static_permittivity_in_r²SCAN_principal_values": [11.2, 11.2, 11.2], "r²SCAN": {"moments_and_shares": "within VASP's atomic spheres", "nearest_atoms_of_the_replaced_atom_Å": {"As": [2.47, 2.47, 2.47, 2.47]}, "by_charge": {"0": {"nearest_atoms_Å": {"As": [2.62, 2.63, 2.64, 2.66]}, "guest_off_its_site_Å": 0.01, "largest_move_of_a_host_atom_Å": 0.19, "the_cell's_moment_μB": 1, "moment_on_the_guest_μB": 0.03, "highest_filled_orbital": {"percent_on_the_guest": 8}, "lowest_empty_orbital": {"eV": -0.09, "percent_on_the_guest": 8}}, "-1": {"nearest_atoms_Å": {"As": [2.62, 2.62, 2.62, 2.62]}, "guest_off_its_site_Å": 0.01, "the_cell's_moment_μB": 0, "highest_filled_orbital": {"eV": -0.12, "percent_on_the_guest": 9}, "lowest_empty_orbital": {"eV": 2.31, "percent_on_the_guest": 1}}}}, "HSE06": {"moments_and_shares": "Hirshfeld's and Voronoi's, in our DFT code", "nearest_atoms_of_the_replaced_atom_Å": {"As": [2.47, 2.47, 2.47, 2.47]}, "by_charge": {"0": {"nearest_atoms_Å": {"As": [2.58, 2.59, 2.66, 2.71]}, "guest_off_its_site_Å": 0.07, "largest_move_of_a_host_atom_Å": 0.2, "the_cell's_moment_μB": 1, "moment_on_the_guest_μB": 0.07, "highest_filled_orbital": {"eV": -0.27, "percent_on_the_guest": 7}, "lowest_empty_orbital": {"eV": 0.24, "percent_on_the_guest": 8}}, "-1": {"nearest_atoms_Å": {"As": [2.6, 2.61, 2.61, 2.61]}, "guest_off_its_site_Å": 0.01, "largest_move_of_a_host_atom_Å": 0.14, "the_cell's_moment_μB": 0, "highest_filled_orbital": {"eV": -0.18, "percent_on_the_guest": 7}, "lowest_empty_orbital": {"eV": 2.6, "percent_on_the_guest": 1}}}}, "DD-RSH-CAM": {"moments_and_shares": "Hirshfeld's and Voronoi's, in our DFT code", "nearest_atoms_of_the_replaced_atom_Å": {"As": [2.47, 2.47, 2.47, 2.47]}, "by_charge": {"+1": {"is_settled": false, "nearest_atoms_Å": {"As": [2.64, 2.65, 2.68, 2.69]}, "guest_off_its_site_Å": 0.02, "the_cell's_moment_μB": 2, "moment_on_the_guest_μB": 0.14, "highest_filled_orbital": {"eV": -0.43, "percent_on_the_guest": 3}, "lowest_empty_orbital": {"eV": 0.32, "percent_on_the_guest": 7}}, "0": {"nearest_atoms_Å": {"As": [2.6, 2.6, 2.66, 2.72]}, "guest_off_its_site_Å": 0.07, "largest_move_of_a_host_atom_Å": 0.21, "the_cell's_moment_μB": 1, "moment_on_the_guest_μB": 0.07, "highest_filled_orbital": {"eV": -0.24, "percent_on_the_guest": 7}, "lowest_empty_orbital": {"eV": 0.38, "percent_on_the_guest": 7}}, "-1": {"no_atom_moved_in_this_functional": true, "nearest_atoms_Å": {"As": [2.62, 2.62, 2.62, 2.62]}, "guest_off_its_site_Å": 0.01, "the_cell's_moment_μB": 0, "highest_filled_orbital": {"eV": -0.18, "percent_on_the_guest": 7}, "lowest_empty_orbital": {"eV": 2.7, "percent_on_the_guest": 1}}}}}, "structure": {"host": {"relaxed_in": "r²SCAN", "relaxed_by": "our DFT code", "cell": {"a": 5.781}, "sites": [["In", "1a", 0, 0, 0], ["Al", "3c", 0, 0.5, 0.5], ["As", "4e", 0.2605, 0.2605, 0.2605]], "starting_structure": "an ordered model of a disordered alloy, made by putting other elements into a structure from the Materials Project or the Crystallography Open Database and relaxing it with the learned potential PET-OMat"}, "defect_in_r²SCAN": {"supercell_vectors_Å": [[-5.781, -5.781, 5.781], [-5.781, 5.781, 5.781], [-5.781, 0.0, -11.561]], "the_16_nearest_atoms_from_the_guest_by_charge_Å": {"0": [["As", -1.61, -1.48, 1.45], ["As", 1.63, -1.47, -1.44], ["As", -1.62, 1.49, -1.45], ["As", 1.66, 1.48, 1.45], ["In", 0.0, 2.89, 2.87], ["In", 0.01, 2.89, -2.88], ["In", 0.01, -2.9, -2.88], ["In", 0.0, -2.9, 2.88], ["Al", -2.91, -0.02, 2.89], ["Al", -2.92, 0.0, -2.89], ["Al", 2.93, -0.01, -2.89], ["Al", 2.94, -0.01, 2.9], ["Al", -2.93, -2.93, 0.02], ["Al", -2.93, 2.94, -0.01], ["Al", 2.95, -2.93, -0.01], ["Al", 2.96, 2.95, 0.0]], "-1": [["As", 1.6, -1.47, -1.46], ["As", -1.6, -1.47, 1.46], ["As", -1.6, 1.47, -1.46], ["As", 1.61, 1.46, 1.47], ["In", 0.03, 2.9, 2.89], ["In", -0.01, 2.9, -2.89], ["In", 0.03, -2.91, -2.9], ["In", -0.02, -2.91, 2.9], ["Al", 2.92, -0.03, -2.89], ["Al", -2.91, -0.03, 2.9], ["Al", -2.91, 0.03, -2.91], ["Al", -2.91, 2.92, -0.02], ["Al", -2.92, -2.91, 0.03], ["Al", 2.92, 0.03, 2.91], ["Al", 2.92, 2.92, 0.03], ["Al", 2.92, -2.91, -0.03]]}}}, "notes": {"on all the methods": ["Charges from +1 to −1 were calculated, in a supercell of 48 atoms whose images lie 10.0 Å apart. There, at one mean-value k-point, away from Γ, VASP relaxed 22 defect structures with PBEsol, and then, with r²SCAN, the best at each charge that the defect held. A relaxation stops, often at its first step in the second functional, once it is predicted to gain under 4 meV more in the first or 8 meV in the second (16 after its first step), and that gain is counted. One that runs out of steps may have up to 50 meV left. The size correction (after Kumagai and Oba) uses a static permittivity of 11.2. Of the structures in PBEsol, 12 began from random distortions, at charges of +1, 0 and −1. Where PBEsol left other forms near the best there, the lowest few were relaxed in r²SCAN too. That stage found no clearly lower state that is counted.", "Only the nearest neighbours are listed, so longer bonds may be left out.", "Every value leaves out spin–orbit coupling, which in r²SCAN narrows the host's gap by 0.10 eV (5%).", "The host was relaxed with its symmetry kept. On a coarser k-mesh that both codes took, VASP's gap with the supercell's PAW files differs from our DFT code's in HSE06 by +0.001 eV (+0.0%), and in DD-RSH-CAM by +0.015 eV (+0.7%).", "DD-RSH-CAM's share of exact exchange comes from the electronic permittivity in r²SCAN, and wasn't made self-consistent. Fitted to the screening in the random-phase approximation on r²SCAN's bands, its inverse range is 1.19 Å⁻¹.", "The search can still miss a lower structure. In 91 settled defects of a random sample, twelve further random starting structures at each charge that they held lowered the least energy at some Fermi level by over 0.1 eV in 11, in r²SCAN's first supercell. The median of those falls was 0.4 eV (17% of the gap), and the largest 1.9 eV. Counting unstable charges too, 27 of 424 states fell by over 0.1 eV. This record's values include no such further random structures.", "To scale any error here, 0.1 eV is 4.6% of this crystal's gap in HSE06. The tests and other runs of ours that the methods' notes cite mostly used earlier builds of the programs."], "on r²SCAN": ["Aligned by the mean electrostatic potential, HSE06's valence-band top lies 0.21 eV below r²SCAN's, and its conduction-band bottom 0.07 eV above r²SCAN's, whose gap is 1.87 eV with the supercell's settings. Unless it is said below, a deep level stays put while those edges move, so its depth changes by that edge's shift.", "With r²SCAN, VASP also relaxed the states that are stable or nearly so in a larger supercell, of 96 atoms whose images lie 14.2 Å apart, and corrected them likewise. That changed their energies by −0.34 eV at +1, −0.18 eV at 0 and +0.02 eV at −1. The results include those changes, while the structures and the relaxation that follows a capture are the first cell's. Any other charge takes the change of the nearest one that was repeated. Counting from the valence-band top, the first cell alone gave (0/−1) shallow, about 0.086 eV from the valence-band top by a hydrogen-like model. A still larger cell might move (0/−1) by up to as much again, either way.", "At a charge of 0 the hole has a wide orbital made of the band's own states, so that hole's energy is counted from the valence-band top, and moves with it from r²SCAN to HSE06.", "At a charge of −1, it has 4 As at 2.62 Å, where Al had 4 As at 2.47 Å. At a charge of 0, with one unpaired electron and 48% of the atoms' spin on four As, it has 4 As at 2.62 to 2.66 Å, where Al had 4 As at 2.47 Å.", "These energies put the crystal 11 meV per atom above its competing phases of other formulas, which is within the functional's error, so it is taken as level with them, which narrows the chemical potentials' range or fixes them.", "The following capture's numbers are only for information, and aren't settled, since a carrier has a wide orbital, which so small a cell confines. At a charge of 0 the defect can capture an electron from the conduction-band bottom, which frees 1.96 eV. Of that relaxation, 0.03 eV is the correction for the cell's size, mostly for the ions' polarisation beyond it. The motion and its forces are only those within the cell. They relax too little within the cell for the phonons' energy to be told from noise, but by a classical estimate the band is 0.15 eV wide at half its height at 300 K. As it came, that energy is 29 meV, for a Huang–Rhys factor of 2.8, which is only for information. Any error in HSE06's gap passes into these energies.", "With the Fermi level at the valence-band top, the formation energy is 1.11 eV at a charge of +1. By these runs that charge is never stable, and in a larger cell the defect may not keep it.", "With the Fermi level less than 0.95 eV below the conduction-band bottom its energy is below zero, so it would form until it had pushed the Fermi level back.", "The level (0/−1) is probably shallow, since nearly all of its depth is the correction for the cell's size.", "The chemical potentials rest on energies at 0 K in r²SCAN, by our DFT code, of the elements, the host and any competing phases, each relaxed within its symmetry and searched for lower magnetic states in small cells. Those phases were picked from lists of known and predicted crystals by earlier calculations and learned potentials' estimates, so one may have been missed. Unmeasured cells that seem to be only the host with a little of the guest weren't counted."], "on HSE06": ["Our DFT code then relaxed the perfect cell and three of the defect's structures in HSE06, on the same lattice. The perfect cell's atoms moved by up to 0.01 Å, which gained 0.00 eV, and the defect's structures were given the same moves beforehand. The valence-band top and the gap of 2.15 eV are HSE06's by our DFT code for the crystal's own cell, whose atoms were relaxed likewise, but on a k-mesh and with its symmetry kept. That hardly changed the gap.", "At each structure's end our DFT code searched for a lower electronic state, with the net spin free. The atoms were held in that search, so it can miss a state that is lower only once they have moved. For the states that count it found none more than 0.03 eV lower.", "With r²SCAN, VASP also relaxed the states that are stable or nearly so in a larger supercell, of 96 atoms whose images lie 14.2 Å apart, and corrected them likewise. That changed their energies by −0.34 eV at +1, −0.18 eV at 0 and +0.02 eV at −1. HSE06 wasn't run in that cell, and its energies at those charges are given the same changes. A still larger cell might move a level by up to as much again, either way. Any other charge takes the change of the nearest one that was repeated.", "As the Fermi level rises through the gap, the defect's charge goes from 0 to −1. (0/−1) lies 0.31 eV above the valence-band top and 1.84 eV below the conduction-band bottom. No positive state was found to be stable in the gap (though the crossing (+1/0) lies only 0.01 eV inside the valence band).", "Counting from the valence-band top, the study from r²SCAN's energies, in the same gap, has (0/−1) at 0.19 eV.", "At a charge of −1, it has 4 As at 2.61 Å, where Al had 4 As at 2.47 Å. At a charge of 0, with one unpaired electron and 48% of the atoms' spin on two As, it has 4 As at 2.58 to 2.71 Å, where Al had 4 As at 2.47 Å.", "The defect's own relaxation in HSE06 gained 0.01 eV at +1, 0.04 eV at 0 and 0.01 eV at −1.", "The following capture's numbers are only for information, and aren't settled, since a carrier has a wide orbital, which so small a cell confines. At a charge of 0 the defect can capture an electron from the conduction-band bottom, which frees 1.84 eV. Of that relaxation, 0.04 eV is the correction for the cell's size, mostly for the ions' polarisation beyond it. The motion and its forces are only those within the cell. By the forces that set off that motion, the phonons' mean energy is 28 meV, and so the Huang–Rhys factor is 6.2. That makes the band 0.16 eV wide at half its height in the cold, and 0.23 eV at 300 K. The two states' parabolas cross 4.0 eV up, which is the classical barrier to capture without light. Any error in HSE06's gap passes into these energies."], "on DD-RSH-CAM": ["Our DFT code then relaxed the perfect cell and three of the defect's structures in DD-RSH-CAM, on the same lattice. The perfect cell's atoms hardly moved. The valence-band top and the gap of 2.26 eV are DD-RSH-CAM's by our DFT code for the crystal's own cell, whose atoms were relaxed likewise, but on a k-mesh and with its symmetry kept. That hardly changed the gap. DD-RSH-CAM's share of exact exchange falls from 100% at short range to 11% at long range, which is the inverse of the crystal's electronic permittivity, and is half way between at 0.4 Å.", "A carrier is widely spread in the hybrid. In so small a cell such a hole's exchange with itself and the size correction tend to make its level too deep, and it may really be shallow. The levels beside a charge of +1 aren't settled.", "A charge of +1 isn't counted, since its last carriers are probably the band's own, which only so small a cell holds near the defect.", "At each structure's end our DFT code searched for a lower electronic state, with the net spin free. The atoms were held in that search, so it can miss a state that is lower only once they have moved. For the states that count it found none more than 0.03 eV lower.", "With r²SCAN, VASP also relaxed the states that are stable or nearly so in a larger supercell, of 96 atoms whose images lie 14.2 Å apart, and corrected them likewise. That changed their energies by −0.34 eV at +1, −0.18 eV at 0 and +0.02 eV at −1. DD-RSH-CAM wasn't run in that cell, and its energies at those charges are given the same changes. A still larger cell might move a level by up to as much again, either way. Any other charge takes the change of the nearest one that was repeated.", "As the Fermi level rises through the gap, the defect's charge seems to go from +1 to 0, then −1. (+1/0) isn't settled, and came out 0.08 eV above the valence-band top and 2.18 eV below the conduction-band bottom. (0/−1) lies 0.39 eV above the valence-band top and 1.86 eV below the conduction-band bottom.", "Counting from the valence-band top, the study from r²SCAN's energies, in HSE06's gap of 2.2 eV, has (0/−1) at 0.19 eV. That puts (0/−1) 1.96 eV below HSE06's conduction-band bottom.", "At a charge of −1, it has 4 As at 2.62 Å, where Al had 4 As at 2.47 Å. At a charge of 0, with one unpaired electron and 47% of the atoms' spin on two As, it has 4 As at 2.60 to 2.72 Å, where Al had 4 As at 2.47 Å. At a charge of +1, with two unpaired electrons and 55% of the atoms' spin on four As and one Cd, it has 4 As at 2.64 to 2.69 Å, where Al had 4 As at 2.47 Å.", "The defect's own relaxation in DD-RSH-CAM gained 0.00 eV at +1, 0.04 eV at 0 and 0.00 eV at −1. At a charge of +1 and 0 a carrier has a wide orbital, which in so small a cell gains up to 0.20 eV too much by exchange with itself, so it may be bound that much less.", "The following capture's numbers are only for information, and aren't settled, since a carrier has a wide orbital, which so small a cell confines. At a charge of 0 the defect can capture an electron from the conduction-band bottom, which frees 1.86 eV. Of that relaxation, 0.03 eV is the correction for the cell's size, mostly for the ions' polarisation beyond it. The motion and its forces are only those within the cell. By the forces that set off that motion, the phonons' mean energy is 28 meV, and so the Huang–Rhys factor is 5.4. That makes the band 0.15 eV wide at half its height in the cold, and 0.22 eV at 300 K. The two states' parabolas cross 4.9 eV up, which is the classical barrier to capture without light. Any error in DD-RSH-CAM's gap passes into these energies."]}, "run_times": ["HSE06 single point, with a search for lower states, in our DFT code, 2 runs (48 atoms): 94 to 124 s each on 8 vCPUs (AMD EPYC).", "HSE06 relaxation, with a search for lower states, in our DFT code, 4 runs (48 atoms): 80 to 500 s each on 8 vCPUs (AMD EPYC, Intel Xeon).", "HSE06 band edges of the host in our DFT code, 2 runs (8 atoms): 7 to 12 s each on 16 vCPUs (AMD EPYC).", "HSE06 relaxation of the host's own cell in our DFT code (8 atoms): 13 s on 8 vCPUs (AMD EPYC).", "DD-RSH-CAM single point, with a search for lower states, in our DFT code, 2 runs (48 atoms): 103 to 121 s each on 8 vCPUs (AMD EPYC).", "DD-RSH-CAM relaxation, with a search for lower states, in our DFT code, 4 runs (48 atoms): 56 to 648 s each on 8 vCPUs (AMD EPYC, Intel Xeon).", "DD-RSH-CAM band edges of the host in our DFT code, 2 runs (8 atoms): 8 to 15 s each on 16 vCPUs (AMD EPYC).", "DD-RSH-CAM relaxation of the host's own cell in our DFT code (8 atoms): 19 s on 8 vCPUs (AMD EPYC).", "HSE06 single point of a reference in our DFT code, 2 runs (1 to 2 atoms): 11 to 17 s each on 8 vCPUs (AMD EPYC).", "r²SCAN single point, with a search for lower states, in our DFT code, 3 runs (48 atoms): 32 to 65 s each on 8 vCPUs (AMD EPYC).", "r²SCAN single point of a reference in our DFT code, 2 runs (1 to 2 atoms): 2 to 5 s each on 8 vCPUs (AMD EPYC)."]}